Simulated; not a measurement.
{"formula": "C32H28Cl2CuN4", "space_group": "P-1", "property": "electric field gradients and quadrupole couplings", "method": {"name": "r²SCAN+rVV10", "program": "dft", "known_error": "In our tests on 74 crystals, none a known magnet or with a U, 83 quadrupole couplings lay typically 10% from the measured ones, but small ones can be far off, and in four salts with nearly degenerate d orbitals Fe's Mössbauer splittings were mostly 1.6 to 3 times too large."}, "notes": ["The gradients are for atoms at rest. Vzz is the tensor's principal value of largest size. A coupling is the size of eQVzz/h, for the isotope's tabulated quadrupole moment Q (Stone, IAEA, INDC(NDS)-0833, 2021). A site's number counts its element's sites in the structure's order.", "The gradients are those of the magnetic state, whose order, uneven filling of the orbitals or slight distortion can give a site a gradient or an asymmetry that the structure's symmetry forbids. Where it makes a site's atoms differ, the largest is given. An NQR line leaves out the hyperfine field of that order, which would split it.", "Our tests had no ²H, and no ¹⁴N in a molecule. Where water or a CH₃, NH₃ or NH₄ group turns, a measured coupling is an average, and can be far smaller.", "The remaining notes are on the crystal's structure and ground state.", "r²SCAN binds monovalent Cu in halides too weakly against divalent Cu and the metal, by 0.3 to 0.5 eV for each Cu atom in our tests against measurement. So it makes the real CuCl, CuBr and CuI unstable, and halides with less Cu too stable.", "Without a U, the gap in r²SCAN+rVV10 of a compound with moments on an open d shell can be several times too narrow.", "r²SCAN+rVV10 can choose the wrong magnetic order, or give one to a crystal that really has none."], "caution": "Some of these results are doubtful; see the notes after them.", "values": {"sites": {"N1": {"Vzz_1e21_V_per_m2": -3.64, "asymmetry": 0.98, "isotope": "14N", "quadrupole_coupling_size_MHz": 1.8, "highest_NQR_line_MHz": 1.79}, "N2": {"Vzz_1e21_V_per_m2": -4.8, "asymmetry": 0.11, "isotope": "14N", "quadrupole_coupling_size_MHz": 2.37, "highest_NQR_line_MHz": 1.85}, "H1": {"Vzz_1e21_V_per_m2": 2.92, "asymmetry": 0.06, "isotope": "2H", "quadrupole_coupling_size_MHz": 0.202, "highest_NQR_line_MHz": 0.154}, "H2": {"Vzz_1e21_V_per_m2": 2.88, "asymmetry": 0.06, "isotope": "2H", "quadrupole_coupling_size_MHz": 0.199, "highest_NQR_line_MHz": 0.153}, "H3": {"Vzz_1e21_V_per_m2": 2.88, "asymmetry": 0.06, "isotope": "2H", "quadrupole_coupling_size_MHz": 0.199, "highest_NQR_line_MHz": 0.152}, "H4": {"Vzz_1e21_V_per_m2": 2.82, "asymmetry": 0.08, "isotope": "2H", "quadrupole_coupling_size_MHz": 0.195, "highest_NQR_line_MHz": 0.15}, "H5": {"Vzz_1e21_V_per_m2": 2.94, "asymmetry": 0.05, "isotope": "2H", "quadrupole_coupling_size_MHz": 0.203, "highest_NQR_line_MHz": 0.155}, "H6": {"Vzz_1e21_V_per_m2": 2.88, "asymmetry": 0.08, "isotope": "2H", "quadrupole_coupling_size_MHz": 0.199, "highest_NQR_line_MHz": 0.153}, "H7": {"Vzz_1e21_V_per_m2": 2.81, "asymmetry": 0.06, "isotope": "2H", "quadrupole_coupling_size_MHz": 0.194, "highest_NQR_line_MHz": 0.149}, "H8": {"Vzz_1e21_V_per_m2": 2.66, "asymmetry": 0.07, "isotope": "2H", "quadrupole_coupling_size_MHz": 0.184, "highest_NQR_line_MHz": 0.141}, "H9": {"Vzz_1e21_V_per_m2": 2.84, "asymmetry": 0.06, "isotope": "2H", "quadrupole_coupling_size_MHz": 0.196, "highest_NQR_line_MHz": 0.15}, "H10": {"Vzz_1e21_V_per_m2": 2.75, "asymmetry": 0.06, "isotope": "2H", "quadrupole_coupling_size_MHz": 0.19, "highest_NQR_line_MHz": 0.145}, "H11": {"Vzz_1e21_V_per_m2": 2.87, "asymmetry": 0.05, "isotope": "2H", "quadrupole_coupling_size_MHz": 0.199, "highest_NQR_line_MHz": 0.152}, "H12": {"Vzz_1e21_V_per_m2": 2.82, "asymmetry": 0.11, "isotope": "2H", "quadrupole_coupling_size_MHz": 0.195, "highest_NQR_line_MHz": 0.152}, "H13": {"Vzz_1e21_V_per_m2": 2.91, "asymmetry": 0.06, "isotope": "2H", "quadrupole_coupling_size_MHz": 0.201, "highest_NQR_line_MHz": 0.154}, "H14": {"Vzz_1e21_V_per_m2": 2.71, "asymmetry": 0.05, "isotope": "2H", "quadrupole_coupling_size_MHz": 0.187, "highest_NQR_line_MHz": 0.143}, "Cu": {"Vzz_1e21_V_per_m2": -3.2, "asymmetry": 0.89, "Vzz_axis": "at 90° to its shortest bond (to N)", "isotope": "63Cu", "quadrupole_coupling_size_MHz": 17.0, "highest_NQR_line_MHz": 9.57}, "C1": {"Vzz_1e21_V_per_m2": 2.46, "asymmetry": 0.54}, "C2": {"Vzz_1e21_V_per_m2": 2.82, "asymmetry": 0.28}, "C3": {"Vzz_1e21_V_per_m2": 2.72, "asymmetry": 0.17}, "C4": {"Vzz_1e21_V_per_m2": -1.58, "asymmetry": 0.46}, "C5": {"Vzz_1e21_V_per_m2": 2.63, "asymmetry": 0.26}, "C6": {"Vzz_1e21_V_per_m2": 2.92, "asymmetry": 0.16}, "C7": {"Vzz_1e21_V_per_m2": 3.03, "asymmetry": 0.07}, "C8": {"Vzz_1e21_V_per_m2": 3.91, "asymmetry": 0.14}, "C9": {"Vzz_1e21_V_per_m2": 2.96, "asymmetry": 0.15}, "C10": {"Vzz_1e21_V_per_m2": 2.91, "asymmetry": 0.18}, "C11": {"Vzz_1e21_V_per_m2": 3.32, "asymmetry": 0.08}, "C12": {"Vzz_1e21_V_per_m2": 1.75, "asymmetry": 1.0}, "C13": {"Vzz_1e21_V_per_m2": 3.0, "asymmetry": 0.11}, "C14": {"Vzz_1e21_V_per_m2": -1.9, "asymmetry": 0.2}, "C15": {"Vzz_1e21_V_per_m2": 2.19, "asymmetry": 0.72}, "C16": {"Vzz_1e21_V_per_m2": 2.97, "asymmetry": 0.15}, "Cl": {"Vzz_1e21_V_per_m2": 13.6, "asymmetry": 0.35, "isotope": "35Cl", "quadrupole_coupling_size_MHz": 26.8, "highest_NQR_line_MHz": 13.7}}}, "structure": {"cell": {"a": 5.901, "b": 7.276, "c": 15.465, "alpha": 101.86, "beta": 96.67, "gamma": 93.99}, "sites": [["N", "2i", 0.1992, 0.2005, 0.0838], ["N", "2i", 0.4864, 0.4185, 0.1346], ["H", "2i", 0.016, 0.9128, 0.5755], ["H", "2i", 0.1103, 0.6557, 0.2931], ["H", "2i", 0.1478, 0.3831, 0.5288], ["H", "2i", 0.1739, 0.4804, 0.8141], ["H", "2i", 0.198, 0.8381, 0.448], ["H", "2i", 0.2573, 0.2328, 0.3427], ["H", "2i", 0.2467, 0.8799, 0.8893], ["H", "2i", 0.2466, 0.4988, 0.9295], ["H", "2i", 0.2383, 0.5705, 0.6824], ["H", "2i", 0.343, 0.3126, 0.8517], ["H", "2i", 0.4051, 0.0443, 0.6511], ["H", "2i", 0.442, 0.2684, -0.0007], ["H", "2i", 0.433, 0.1794, 0.4622], ["H", "2i", 0.5191, 0.0265, 0.8084], ["Cu", "1a", 0, 0, 0], ["C", "2i", 0.0242, 0.1879, 0.2213], ["C", "2i", 0.0676, 0.9046, 0.6442], ["C", "2i", 0.0863, 0.1779, 0.3104], ["C", "2i", 0.1889, 0.2694, 0.173], ["C", "2i", 0.1949, 0.888, 0.8205], ["C", "2i", 0.2715, 0.6455, 0.3325], ["C", "2i", 0.2859, 0.9782, 0.6863], ["C", "2i", 0.3074, 0.4599, 0.8651], ["C", "2i", 0.3099, 0.3729, 0.5677], ["C", "2i", 0.3219, 0.7488, 0.4196], ["C", "2i", 0.3495, 0.9691, 0.7747], ["C", "2i", 0.3676, 0.4093, 0.2054], ["C", "2i", 0.3599, 0.4778, 0.6546], ["C", "2i", 0.3791, 0.2923, 0.0631], ["C", "2i", 0.4296, 0.5293, 0.2947], ["C", "2i", 0.4694, 0.2601, 0.5302], ["Cl", "2i", 0.1595, 0.7777, 0.0683]], "relaxed_in": "r²SCAN+rVV10", "starting_structure": "a measured one from the Crystallography Open Database"}, "ground_state": {"method": "r²SCAN+rVV10", "program": "dft", "energy_above_hull_meV_per_atom": 186, "magnetic_order": "ferromagnetic", "kind_of_order_is_decided_in_this_method": false}, "notes_on_the_results": {"notes": ["By Löwdin's projections, Cu's d orbitals hold 9.39 electrons, and dxy + dx²−y² − (dxz + dyz)/2 − dz² is −0.50, with z along the axis of Vzz. These counts move charge from anions to cations, so they compare only between sites with like neighbours, and to about 0.03 electron. A positive imbalance makes Vzz more positive, but uneven p orbitals, which aren't counted, often outweigh it.", "Where the asymmetry is near 1, Vzz's sign and axis say little.", "The remaining notes are on the crystal's structure and ground state.", "The magnetic order is undecided, since the lowest states are too close to rank with confidence."]}, "run_times": {"this_property": ["r²SCAN+rVV10 single point with electric field gradients (67 atoms, 64 k-points, spin-polarised): 1.7 min on 16 vCPUs (Intel Xeon).", "r²SCAN+rVV10 single point (67 atoms, 64 k-points, spin-polarised): 1.9 min on 16 vCPUs (AMD EPYC).", "Together these used 58 vCPU-minutes."]}}